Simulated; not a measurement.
{"formula": "As2TeSe2", "space_group": "C2/m", "property": "Bader charges", "method": {"name": "r²SCAN+rVV10, with Bader's analysis of the density", "program": "our DFT code", "known_error": "In our tests on over 100 crystals, our DFT code's and VASP's mean charges of an element differed by 0.01 e in the median, and by about 0.3 e at most, in perchlorates, where our DFT code's match a calculation with all the electrons."}, "notes": ["Sites are numbered by element in the order of the structure's list, and are given only where an element's atoms differ by 0.05 e or more.", "A Bader charge is not an oxidation state: in a salt it's usually smaller, and in an alloy it also counts how the atoms share the space.", "Our own script averages the atoms' charges, and gives any maximum of the density on a bond between two like atoms of a non-metal or metalloid to those atoms.", "The values leave out spin–orbit coupling.", "The remaining notes are on the crystal's structure and ground state.", "Without spin–orbit coupling, a narrow gap in r²SCAN+rVV10 of a compound of Sb, Te, Hg or Tl can be too wide as well as too narrow."], "values": {"mean_charges_e": {"As": 0.44, "Te": -0.03, "Se": -0.42}, "charges_of_unlike_sites_e": {"As1": 0.27, "As2": 0.61}, "mean_basin_volumes_Å3": {"As": 19.9, "Te": 34.7, "Se": 27.9}}, "structure": {"cell": {"a": 14.327, "b": 3.842, "c": 9.507, "beta": 94.86}, "sites": [["As", "4i", 0.1178, 0, 0.4333], ["As", "4i", 0.2952, 0, 0.8632], ["Te", "4i", 0.4738, 0, 0.7213], ["Se", "4i", 0.1373, 0, 0.9653], ["Se", "4i", 0.2662, 0, 0.3298]], "relaxed_in": "r²SCAN+rVV10", "starting_structure": "a calculated one, made by putting other elements into a structure from the Materials Project or the Crystallography Open Database and relaxing it with the learned potential PET-OMat"}, "ground_state": {"method": "r²SCAN+rVV10", "program": "our DFT code", "energy_above_hull_meV_per_atom": 2, "magnetic_order": "none"}, "run_times": {"this_property": ["Our DFT code, r²SCAN+rVV10 single point with Bader charges (10 atoms, 144 k-points): 27 s on 4 vCPUs (AMD EPYC)."]}}